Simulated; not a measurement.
{"formula": "La6Sb3As2Te", "space_group": "C2/m", "property": "relaxed structure and formation energy", "method": {"name": "r²SCAN+rVV10", "program": "dft"}, "notes": ["A learned potential took the relaxation's first steps, and DFT finished it. No distortion of lower symmetry was looked for, except any that an order of spins or orbitals brings, so the crystal may be unstable against one.", "The values with spin–orbit coupling rest on a further run, with no atom moved. All the others leave it out.", "The hull is built from a list of measured and predicted phases of these elements, in the same method. Most of those were relaxed by a learned potential and then loosely by DFT, which in a few left the potential's cell as it was.", "The states at the Fermi level are averaged over about 0.1 eV.", "A label such as La1 counts that element's sites, in the structure's order.", "The formation energy is relative to double hcp La, rhombohedral Sb, grey As and trigonal Te.", "Our list of phases has no other structure of this formula, so none was compared."], "values": {"formation_energy_eV_per_atom": -1.694, "energy_above_hull_meV_per_atom": 20, "cohesive_energy_eV_per_atom": 5.23, "band_gap_eV": 0.0, "states_at_fermi_level_per_eV_per_atom": 0.22, "unenhanced_sommerfeld_coefficient_mJ_per_K2_per_mol_of_atoms": 0.52, "density_g_per_cm3": 6.24, "volume_Å3_per_atom": 32.76, "magnetic_order": "none", "formation_energy_with_spin_orbit_eV_per_atom": -1.696, "band_gap_with_spin_orbit_eV": 0.0, "states_at_fermi_level_with_spin_orbit_per_eV_per_atom": 0.22, "dimensions_of_bonding": 3, "is_polar": false, "nearest_neighbours_Å": {"La–As": 3.1, "La–Sb": 3.16, "La–Te": 3.24}, "neighbours": {"La1": "3 As (1 at 3.11 and 2 at 3.14 Å) and 3 Sb (1 at 3.27 and 2 at 3.28 Å)", "La2": "2 As at 3.13 Å, 3 Sb (1 at 3.19 and 2 at 3.27 Å) and 1 Te at 3.27 Å", "La3": "1 As at 3.10 Å, 3 Sb (2 at 3.16 and 1 at 3.24 Å) and 2 Te at 3.24 Å", "Sb1": "6 La (4 at 3.16 and 2 at 3.27 Å) [octahedron]", "Sb2": "6 La at 3.19 to 3.28 Å [octahedron, angles 86 to 93°]", "As": "6 La at 3.10 to 3.14 Å [AsLa₆ octahedron]", "Te": "6 La (4 at 3.24 and 2 at 3.27 Å) [TeLa₆ octahedron, angles 87 to 93°]"}, "lowest_mixture_of_other_formulas": [{"formula": "La6Sb5Te", "space_group": "C2/m", "share_of_atoms": 0.6, "formation_energy_eV_per_atom": -1.609, "structure_is_from": "Alexandria"}, {"formula": "La6As5Te", "space_group": "C2/m", "share_of_atoms": 0.4, "formation_energy_eV_per_atom": -1.87, "structure_is_from": "Alexandria"}], "energy_above_that_mixture_meV_per_atom": 20}, "structure": {"cell": {"a": 19.703, "b": 4.519, "c": 9.068, "beta": 103.15}, "sites": [["La", "4i", 0.1705, 0, 0.0756], ["La", "4i", 0.1704, 0, 0.5967], ["La", "4i", 0.4944, 0, 0.2413], ["Sb", "2a", 0, 0, 0], ["Sb", "4i", 0.3367, 0, 0.6668], ["As", "4i", 0.3326, 0, 0.1662], ["Te", "2c", 0, 0, 0.5]], "relaxed_in": "r²SCAN+rVV10", "before_relaxation": {"source": "a calculated one from the Alexandria database", "space_group": "C2/m", "cell": {"a": 19.742, "b": 4.529, "c": 9.091, "beta": 103.16}, "sites": [["La", "4i", 0.1704, 0, 0.0753], ["La", "4i", 0.1703, 0, 0.5967], ["La", "4i", 0.4943, 0, 0.2417], ["Sb", "2a", 0, 0, 0], ["Sb", "4i", 0.3366, 0, 0.6671], ["As", "4i", 0.3325, 0, 0.1663], ["Te", "2c", 0, 0, 0.5]]}}, "notes_on_the_results": {"notes": ["Through its 3 As, La1 shares edges with 3 La, and corners with 9 La (La–As–La 90 to 178°). Through its 2 As and 1 Te, La2 shares edges with 3 La, and corners with 9 La (La–As/Te–La 90 to 180°). Through its 1 As and 2 Te, La3 shares edges with 3 La, and corners with 9 La (La–As/Te–La 88 to 180°). That count leaves out Sb.", "No lower state came from starting with parallel spins."], "on_the_method": {"known_error": "On compounds with a large volume per atom in our tests, it missed measured formation enthalpies by 0.06 eV per atom and volumes by 1.7% on average. Its competing phases and elements may have used any of our builds. Put on one zero, their energies agreed within 0.13 meV per atom in nine of ten, but about one magnetic run in fifty ended in another state."}}, "run_times": {"relaxation_and_ground_state": ["The learned potential PET-MAD, first guess at the structure, which DFT may not use (12 atoms): 13 s on 4 vCPUs (Intel Xeon).", "r²SCAN+rVV10 single point (12 atoms, 24 k-points, spin-polarised): 22 s on 4 vCPUs (AMD EPYC).", "r²SCAN+rVV10 single point, 4 runs (12 atoms): from 10 s (96 k-points, light settings) to 19 s (270 k-points) on 16 vCPUs (AMD EPYC), summing to 59 s.", "r²SCAN+rVV10 relaxation (12 atoms, 108 k-points, 5 steps): 22 s on 16 vCPUs (AMD EPYC).", "r²SCAN+rVV10 single point with band energies (12 atoms, 135 k-points, bands at 204 k-points): 28 s on 16 vCPUs (AMD EPYC).", "r²SCAN+rVV10 single point with density of states (12 atoms, 64 k-points, 512-point k-mesh for the density of states): 19 s on 16 vCPUs (AMD EPYC).", "r²SCAN+rVV10+SOC single point with density of states (12 atoms, 64 k-points, 512-point k-mesh for the density of states): 1.9 min on 16 vCPUs (AMD EPYC).", "Together these used 66 vCPU-minutes."]}}